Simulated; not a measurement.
{"formula": "Eu3Os2O10", "space_group": "C2/m", "property": "relaxed structure and formation energy", "method": {"name": "r²SCAN", "program": "our DFT code", "known_error": "On oxides and halides in our tests, it missed measured formation enthalpies by 0.07 eV per atom and volumes by 1% on average. Its competing phases and elements may have used any of our builds. Put on one zero, their energies agreed within 0.13 meV per atom in nine of ten, but about one magnetic run in fifty ended in another state."}, "notes": ["A learned potential took the relaxation's first steps, and DFT finished it. No distortion of lower symmetry was looked for, except any that an order of spins or orbitals brings, so the crystal may be unstable against one.", "The values with spin–orbit coupling rest on a further run, with no atom moved and the spins started along c. All the others leave it out. In our tests on six compounds, our DFT code and VASP differed by 0.01 eV per atom on average in the coupling's effect on the formation energy.", "The hull is built from a list of measured and predicted phases of these elements, in the same method. Most of those were relaxed by a learned potential and then loosely by DFT, which in a few left the potential's cell as it was.", "In our tests the cohesive energies of 22 transition metals missed by 0.4 eV per atom on average, and a compound carries its elements' errors in proportion.", "A label such as Eu1 counts that element's sites, in the structure's order.", "The formation energy is relative to distorted bcc Eu (antiferromagnetic in r²SCAN), hcp Os and O₂ molecules.", "Our list of phases has no other structure of this formula, so none was compared.", "r²SCAN can make the volume of a compound of divalent Eu 5% too small. It also binds trivalent Eu too weakly, by about 0.6 eV for each Eu atom beyond its usual error, in our test against measurement.", "r²SCAN can choose the wrong magnetic order in a metal."], "caution": "Some of these results are doubtful; see the notes after them.", "values": {"formation_energy_eV_per_atom": -2.205, "energy_above_hull_meV_per_atom": 12, "cohesive_energy_eV_per_atom": 5.62, "band_gap_eV": 0.0, "states_at_fermi_level_per_eV_per_atom": 0.76, "unenhanced_sommerfeld_coefficient_mJ_per_K2_per_mol_of_atoms": 1.8, "density_g_per_cm3": 8.83, "volume_Å3_per_atom": 12.49, "magnetic_order": "ferromagnetic", "kind_of_order_is_decided_in_this_method": false, "net_moment_μB_per_formula_unit": 19.0, "formation_energy_with_spin_orbit_eV_per_atom": -2.219, "band_gap_with_spin_orbit_eV": 0.0, "states_at_fermi_level_with_spin_orbit_per_eV_per_atom": 0.78, "dimensions_of_bonding": 3, "is_polar": false, "nearest_neighbours_Å": {"Os–O": 1.87, "Eu–O": 2.34}, "neighbours": {"Eu1": "8 O (2 at 2.34, 4 at 2.45 and 2 at 2.50 Å) [EuO₈ cube]", "Eu2": "8 O at 2.36 to 2.70 Å [4 more O at 3.13 to 3.17 Å]", "Os": "6 O at 1.87 to 2.02 Å and 1 Os at 2.44 Å [OsO₆ octahedron, angles 82 to 104°]", "O1 and O4": "1 Os at 1.87 to 1.91 Å and 3 Eu at 2.34 to 2.70 Å", "O2": "1 Os at 1.94 Å and 2 Eu at 2.36 Å", "O3": "2 Os at 1.96 and 2.02 Å (76° apart) and 1 Eu at 2.50 Å"}, "shortest_distances_of_other_pairs_Å": {"Eu–Os": 3.4, "Eu–Eu": 3.77}, "lowest_mixture_of_other_formulas": [{"formula": "Eu2OsO6", "space_group": "P2_12_12_1", "share_of_atoms": 0.6, "formation_energy_eV_per_atom": -2.328, "structure_is_by_analogy": true}, {"formula": "EuOsO4", "space_group": "P2_1/c", "share_of_atoms": 0.4, "formation_energy_eV_per_atom": -2.051, "structure_is_by_analogy": true}], "energy_above_that_mixture_meV_per_atom": 12}, "structure": {"cell": {"a": 7.718, "b": 7.769, "c": 6.892, "beta": 114.99}, "sites": [["Eu", "2a", 0, 0, 0], ["Eu", "4h", 0, 0.2572, 0.5], ["Os", "4i", 0.366, 0, 0.8236], ["O", "4i", 0.0946, 0, 0.7189], ["O", "4i", 0.3273, 0, 0.5261], ["O", "4i", 0.3512, 0, 0.1008], ["O", "8j", 0.1319, 0.2617, 0.2086]], "relaxed_in": "r²SCAN", "before_relaxation": {"source": "a guess, made by putting other elements into another crystal's structure, and relaxing or resizing it with learned potentials", "space_group": "C2/m", "cell": {"a": 7.771, "b": 7.783, "c": 6.885, "beta": 115.38}, "sites": [["Eu", "2a", 0, 0, 0], ["Eu", "4h", 0, 0.257, 0.5], ["Os", "4i", 0.3648, 0, 0.8212], ["O", "4i", 0.0915, 0, 0.7185], ["O", "4i", 0.3269, 0, 0.5215], ["O", "4i", 0.3525, 0, 0.101], ["O", "8j", 0.1361, 0.2607, 0.2115]]}}, "notes_on_the_results": {"notes": ["The states at the Fermi level are averaged over about 0.1 eV. Its bands overlap so little that this average may be what gives it most of them, so they and the Sommerfeld coefficient are only rough.", "Another state ties with parallel spins, which are shown by convention.", "Through its 8 O, Eu1 shares edges with 4 Eu and 2 Os, and corners with 4 Eu and 6 Os. Through its 8 O, Eu2 shares edges with 6 Eu and 4 Os, and corners with 2 Eu. Through its 6 O, Os shares edges with 5 Eu and 1 Os, and corners with 3 Eu.", "The relaxed crystal is itself among the listed phases, one built by analogy with a form of La₃Os₂O₁₀.", "Its Eu has a moment of about 6 μB, which marks it as trivalent, or nearly so. The real trivalent ion has no moment in its ground state, since its orbital moment, which is left out here, cancels its spin. r²SCAN also puts its one empty majority-spin 4f level at or just above the Fermi level, which closes any real gap or makes it far too narrow.", "The magnetic order is undecided, since the lowest states are too close to rank with confidence.", "It has no gap, as the valence and conduction bands overlap, by at least 0.12 eV. r²SCAN puts europium's filled 4f states too high, which often closes a gap, and then makes its magnetic order unreliable. In that functional the crystal's electrons nearly fill whole bands, so the real one may well be a semiconductor."]}, "run_times": {"relaxation_and_ground_state": ["The learned potential PET-OMat, first guess at the structure, which DFT may not use (15 atoms): 9 s on 4 vCPUs (AMD EPYC).", "Our DFT code, r²SCAN single point (15 atoms, 45 k-points, spin-polarised): 23 s on 4 vCPUs (Intel Xeon).", "Our DFT code, r²SCAN single point, 34 runs (spin-polarised): from 10 s (15 atoms, 180 k-points, light settings) to 1.7 min (30 atoms, 242 k-points) on 16 vCPUs, summing to 21 min.", "Our DFT code, r²SCAN relaxation, 5 runs (spin-polarised): from 51 s (15 atoms, 243 k-points, 8 steps) to 3.8 min (30 atoms, 120 k-points, 7 steps) on 16 vCPUs (Intel Xeon), summing to 12 min.", "Our DFT code, r²SCAN single point with band energies, 3 runs (15 atoms, 484 k-points, spin-polarised): from 47 s (bands at 30 k-points) to 71 s (bands at 375 k-points) on 16 vCPUs (Intel Xeon), summing to 2.9 min.", "Our DFT code, r²SCAN single point with density of states (15 atoms, 96 k-points, 768-point k-mesh for the density of states, spin-polarised): 34 s on 16 vCPUs (Intel Xeon).", "Our DFT code, r²SCAN+SOC single point with density of states (15 atoms, 96 k-points, 768-point k-mesh for the density of states): 2.0 min on 16 vCPUs (Intel Xeon).", "Together these used 10 vCPU-hours."]}}